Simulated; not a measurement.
{"reaction": "Si(NEt2)(OMe)3 → SiH(OMe)3 + EtN=CHMe", "what": "β-Hydride elimination from NEt2 in (diethylamino)trimethoxysilane, in the gas", "ligands": {"NEt2": "diethylamido", "OMe": "methoxo"}, "about": "Each species is calculated as one uncharged molecule in vacuum, in its lowest form found, whatever its form in a real solid, liquid or vapour. Molecules are chosen to fill series, and some have never been made.", "series": ["β-Hydride elimination from NEt2 in M(NEt2)(OMe)3, in the gas", "β-Hydride elimination from X in Si(OMe)3X, in the gas", "β-Hydride elimination from NEt2 in Si(NEt2)Z3, in the gas"], "method": {"program": "The DFT code, in Gaussian basis sets, with all electrons and scalar relativity (X2C).", "structures": "Shapes, conformers and spins were searched with the learned potential OrbMol-v2. The lowest few of each spin were then relaxed in PBE0-D3(BJ), which also gave the harmonic vibrations. That used x2c-TZVPPall on C and H, and the energies' basis on other atoms.", "energies": "Single points on those structures, each with a search for lower electronic states, in x2c-TZVPPall (quadruple zeta from K on) with added diffuse functions, and with no counterpoise correction. Open shells are unrestricted, and so is a singlet where that lowers it. Each species has the spin that is lowest in ωB97M-V, which is the main method. ωB97M(2) is a double hybrid.", "CCSD(T)": "On restricted Hartree–Fock orbitals, in x2c-TZVPPall, plus MP2's change on going to x2c-QZVPPall with added diffuse functions. Hf to Hg instead have cc-pwCVTZ-PP and cc-pwCVQZ-PP, with core potentials. The valence is correlated, with any shells just under it, and the rest is frozen. It isn't extrapolated to a complete basis.", "thermal_terms": "An ideal gas at 1 bar, of rigid rotors with PBE0-D3(BJ)'s unscaled harmonic vibrations. The entropy of modes under about 100 cm⁻¹ is damped by Grimme's formula. Only one conformer counts, so entropies and free energies of floppy molecules are rough. All the methods share these terms, and the spin–orbit shift.", "charges_and_bond_orders": "Intrinsic charges and spin populations come from the DFT code's own form of intrinsic atomic orbitals, and bond orders are Wiberg–Mayer indices in similar orbitals.", "spin_orbit_coupling": "Only degenerate radicals' first-order lowering is counted, from their PBE0 orbitals, or for a free atom from the DFT code's built-in PBE atom."}, "check_against_measurements": "This kind of step is unchecked, as the check had no such case. On 16 measured enthalpies of reductive elimination (of H2, CH4, SiH4 or a halogen, mostly from groups 13 and 14), ωB97M-V is off by a mean of 11 kJ/mol (3.7%), and passes the marks that were set beforehand.", "check_of_the_search": "Of 139 random reactions that were searched again, with 2.5 times the effort and other random starts, 0 of 263 species and 2 of 32 saddles came out over 4 kJ/mol lower. The largest fall in a barrier was 41 kJ/mol (13%). The reaction enthalpies moved by a mean of 0.1 kJ/mol (0.04%). That leaves out 1 whose repeat hadn't ended.", "products_less_reactants": {"enthalpy_at_298_K_kJ_per_mol": {"ωB97M-V": 149.3, "PBE0-D3(BJ)": 152.8, "r²SCAN-D4": 145.1, "ωB97M(2)": 145.7, "CCSD(T)": 145.7}, "agreement": "The 5 values agree on its sign. They span 8 kJ/mol, or 5% of ωB97M-V's.", "its_parts_kJ_per_mol": {"ωB97M-V electronic energy": 166.3, "spin–orbit shift": 0.0, "PBE0-D3(BJ) zero-point energy": -18.3, "heating to 298 K": 1.3}, "PBE0-D3(BJ)_entropy_at_298_K_J_per_mol_K": 200, "ωB97M-V_Gibbs_energy_at_1_bar_kJ_per_mol": {"298 K": 90, "500 K": 48, "700 K": 6}, "D3(BJ)_dispersion's_part_of_PBE0's_value_kJ_per_mol": 24.5}, "barrier": {"path": "One step, in the reactant's spin, in which a hydrogen moves from the ligand's β carbon to the centre, through a four-membered ring. No other mechanism was searched, and one may be faster.", "search": "It's the lowest found in 48 tries with the learned potential OrbMol-v2, refined in PBE0-D3(BJ). Only the potential's own saddle, which lies close by, was followed downhill to both sides.", "check_against_measurements": "This reaction counts as unchecked, as the check had too few cases like it. A check on 9 measured activation energies (of β-hydride elimination from alkyls of B, Al and Ga, and of the decay of SiH4, Si2H6 and GeH4) missed its marks, as only 5 gave a saddle in PBE0. With ωB97M-V added for such saddles, 9 of the same cases give one, and ωB97M-V is off by a mean of 10 kJ/mol (6.3%), and most on Si2H6, whose saddle lies under its products. Its changes between like molecules are 83% off, and too few are clear for a verdict.", "from_the_separate_reactants_to_the_saddle_without_tunnelling": {"enthalpy_at_298_K_kJ_per_mol": {"ωB97M-V": 300.9, "PBE0-D3(BJ)": 294.6, "r²SCAN-D4": 282.2, "ωB97M(2)": 303.5, "CCSD(T)": 306.6}, "agreement": "The 5 values agree on its sign. They span 24 kJ/mol, or 8% of ωB97M-V's.", "its_parts_kJ_per_mol": {"ωB97M-V electronic energy": 316.5, "spin–orbit shift": 0.0, "PBE0-D3(BJ) zero-point energy": -12.7, "heating to 298 K": -3.0}, "PBE0-D3(BJ)_entropy_at_298_K_J_per_mol_K": -25, "ωB97M-V_Gibbs_energy_at_1_bar_kJ_per_mol": {"298 K": 308, "500 K": 310, "700 K": 312}, "D3(BJ)_dispersion's_part_of_PBE0's_value_kJ_per_mol": -2.3}, "saddle_in_PBE0-D3(BJ)": {"imaginary_wavenumber_cm⁻¹": 562, "breaking": [{"bond": "C–H", "length_Å": 1.889, "order": 0.17}, {"bond": "Si–N", "length_Å": 1.917, "order": 0.47}], "forming": [{"bond": "Si–H", "length_Å": 1.643, "order": 0.51}], "moving_hydrogen's_intrinsic_charge_e": -0.26, "centre's_intrinsic_charge_e": 1.56, "atoms_Å": "Si 0.000 0.000 0.000; C 1.298 -2.875 1.914; C 1.359 -1.570 1.214; N 1.329 -1.380 -0.081; C 1.116 -2.504 -0.983; C 1.637 -2.206 -2.373; H 0.597 -3.562 1.443; H 2.294 -3.331 1.891; H 1.023 -2.725 2.956; H 1.694 -0.728 1.811; H -0.269 -0.649 1.485; H 1.626 -3.386 -0.585; H 0.046 -2.742 -1.027; H 2.704 -1.983 -2.347; H 1.482 -3.071 -3.020; H 1.117 -1.351 -2.802; C -2.108 -0.663 -1.602; O -1.483 -0.657 -0.336; H -2.248 0.349 -1.986; H -3.082 -1.140 -1.482; H -1.529 -1.221 -2.343; C 1.437 1.278 -1.893; O 0.274 0.585 -1.547; H 1.469 2.266 -1.426; H 1.462 1.400 -2.979; H 2.341 0.733 -1.591; C 0.464 1.706 2.118; O 0.507 1.392 0.758; H 0.091 0.867 2.718; H -0.196 2.562 2.282; H 1.467 1.976 2.465"}}, "rates": {"method": "Transition-state theory for this one path, with no tunnelling or recrossing. It's capped where the step or its reverse would outrun the collisions of hard spheres 5 Å across. It's the forward rate alone, in the high-pressure limit, so a small molecule at a reactor's pressure can be far slower, and a surface far faster. The rates aren't checked against measurements, and an error of 10 kJ/mol changes one 8-fold at 300 °C. The methods share their entropies, whose error can be tenfold too, and isn't in the spread.", "200 °C": {"log10_of_the_rate_per_s": {"ωB97M-V": -21.2, "PBE0-D3(BJ)": -20.6, "r²SCAN-D4": -19.2, "ωB97M(2)": -21.5, "CCSD(T)": -21.9}, "spread_across_methods_in_powers_of_ten": 2.7, "in_ωB97M-V": {"set_by": "the saddle", "ΔH_kJ_per_mol": 300, "log10_of_the_prefactor_of_exp(−ΔH/RT)_per_s": 11.9}}, "300 °C": {"log10_of_the_rate_per_s": {"ωB97M-V": -15.3, "PBE0-D3(BJ)": -14.7, "r²SCAN-D4": -13.6, "ωB97M(2)": -15.5, "CCSD(T)": -15.8}, "spread_across_methods_in_powers_of_ten": 2.2, "in_ωB97M-V": {"set_by": "the saddle", "ΔH_kJ_per_mol": 300, "log10_of_the_prefactor_of_exp(−ΔH/RT)_per_s": 12.1}}, "400 °C": {"log10_of_the_rate_per_s": {"ωB97M-V": -11.0, "PBE0-D3(BJ)": -10.5, "r²SCAN-D4": -9.6, "ωB97M(2)": -11.2, "CCSD(T)": -11.5}, "spread_across_methods_in_powers_of_ten": 1.9, "in_ωB97M-V": {"set_by": "the saddle", "ΔH_kJ_per_mol": 300, "log10_of_the_prefactor_of_exp(−ΔH/RT)_per_s": 12.2}}}, "species": [{"species": "Si(NEt2)(OMe)3", "name": "(diethylamino)trimethoxysilane", "formula": "C7H19NO3Si", "spin": "singlet", "starts_relaxed": {"by the learned potential": 48, "by DFT, until clearly higher": 2}, "in_PBE0-D3(BJ)": {"bonds_to_the_centre": [{"ligand": "NEt2", "count": 1, "distances_Å": {"Si–N": 1.698}, "bond_order": 0.85, "relaxed_force_constant_N_per_m": 460, "ligand's_intrinsic_charge_e": -0.35}, {"ligand": "OMe", "count": 3, "distances_Å": {"Si–O": 1.636}, "bond_order": 0.74, "relaxed_force_constant_N_per_m": 468, "ligand's_intrinsic_charge_e": -0.47}], "angles_degrees": {"N–Si–O": [107, 110, 116], "O–Si–O": [105, 106, 113]}, "centre's_charge_e": {"intrinsic": 1.73, "Bader": 3.24}, "dipole_moment_D": 0.92, "highest_filled_level_eV": -6.37, "orbital_gap_eV": 6.18, "zero_point_energy_kJ_per_mol": 706.5, "entropy_at_298_K_J_per_mol_K": 560, "strongest_harmonic_infrared_bands_[cm⁻¹,km/mol]": [[832, 120], [1066, 122], [1148, 571], [1220, 364], [3018, 129]], "atoms_Å": "Si 0.000 0.000 0.000; C -0.127 -2.725 2.308; C 0.990 -1.866 1.735; N 0.779 -1.467 0.353; C 1.009 -2.492 -0.647; C 2.480 -2.811 -0.866; H -1.071 -2.178 2.302; H -0.263 -3.645 1.735; H 0.097 -3.010 3.339; H 1.945 -2.397 1.816; H 1.100 -0.961 2.335; H 0.476 -3.413 -0.378; H 0.569 -2.159 -1.590; H 2.951 -3.190 0.042; H 2.595 -3.575 -1.638; H 3.025 -1.919 -1.178; C -2.529 -0.802 -0.323; O -1.605 0.049 0.311; H -2.578 -0.603 -1.398; H -3.514 -0.625 0.111; H -2.270 -1.856 -0.174; C 1.372 0.584 -2.236; O 0.143 0.336 -1.594; H 1.208 1.314 -3.031; H 1.766 -0.332 -2.685; H 2.122 0.982 -1.546; C 0.074 2.386 1.224; O 0.666 1.133 0.962; H 0.023 2.998 0.319; H 0.691 2.904 1.959; H -0.936 2.271 1.623"}}, {"species": "SiH(OMe)3", "name": "trimethoxysilane", "formula": "C3H10O3Si", "spin": "singlet", "starts_relaxed": {"by the learned potential": 32, "by DFT, until clearly higher": 3}, "in_PBE0-D3(BJ)": {"bonds_to_the_centre": [{"ligand": "H", "count": 1, "distances_Å": {"Si–H": 1.477}, "bond_order": 0.85, "relaxed_force_constant_N_per_m": 290, "ligand's_intrinsic_charge_e": -0.2}, {"ligand": "OMe", "count": 2, "distances_Å": {"Si–O": 1.624}, "bond_order": 0.8, "relaxed_force_constant_N_per_m": 497, "ligand's_intrinsic_charge_e": -0.45}, {"ligand": "OMe", "count": 1, "distances_Å": {"Si–O": 1.636}, "bond_order": 0.75, "relaxed_force_constant_N_per_m": 469, "ligand's_intrinsic_charge_e": -0.47}], "angles_degrees": {"H–Si–O": [106, 110, 114], "O–Si–O": [106, 108, 113]}, "centre's_charge_e": {"intrinsic": 1.57, "Bader": 3.15}, "dipole_moment_D": 1.27, "highest_filled_level_eV": -8.22, "orbital_gap_eV": 8.08, "zero_point_energy_kJ_per_mol": 360.3, "entropy_at_298_K_J_per_mol_K": 430, "strongest_harmonic_infrared_bands_[cm⁻¹,km/mol]": [[875, 225], [897, 215], [1148, 541], [1218, 302], [3023, 134]], "atoms_Å": "Si 0.000 0.000 0.000; H 0.276 -0.875 -1.157; C 1.457 1.952 1.131; O 1.268 1.010 0.096; H 0.607 2.637 1.208; H 2.352 2.531 0.902; H 1.593 1.454 2.094; C -1.751 1.474 -1.395; O -1.428 0.768 -0.219; H -1.520 0.891 -2.294; H -1.207 2.421 -1.449; H -2.820 1.685 -1.387; C -1.235 -1.589 1.790; O -0.129 -0.802 1.408; H -1.082 -1.913 2.819; H -1.325 -2.478 1.158; H -2.165 -1.020 1.731"}}, {"species": "EtN=CHMe", "name": "N-ethylethanimine", "formula": "C4H9N", "smiles": "CC=NCC", "spin": "singlet"}], "run_times": ["search over shapes, conformers and spins, with the learned potential OrbMol-v2, 3 runs (14 to 31 atoms): 39 to 216 s each on 4 vCPUs (AMD EPYC).", "PBE0-D3(BJ) relaxations and vibrations, in the DFT code (31 atoms): 197 s on 16 vCPUs (AMD EPYC).", "single points in four functionals, with PBE0's charges and bond orders, in the DFT code, 2 runs (31 atoms): 145 to 165 s each on 16 vCPUs (AMD EPYC).", "PBE0-D3(BJ) relaxations and vibrations, in the DFT code (17 atoms): 52 s on 8 vCPUs (AMD EPYC).", "single points in four functionals, with PBE0's charges and bond orders, in the DFT code (17 atoms): 43 s on 8 vCPUs (AMD EPYC).", "PBE0-D3(BJ) relaxations and vibrations, in the DFT code (14 atoms): 23 s on 4 vCPUs (AMD EPYC).", "single points in four functionals, with PBE0's charges and bond orders, in the DFT code (14 atoms): 47 s on 4 vCPUs (AMD EPYC).", "CCSD(T) in a triple-zeta basis, and MP2 in a quadruple-zeta one, in the DFT code, 2 runs (31 atoms): 53 to 56 s each on one H200.", "CCSD(T) in a triple-zeta basis, and MP2 in a quadruple-zeta one, in the DFT code, 2 runs (14 to 17 atoms): 19 to 108 s each on 16 vCPUs (AMD EPYC).", "search for the saddle point, with the learned potential OrbMol-v2 (31 atoms): 1,348 s on 4 vCPUs (AMD EPYC).", "PBE0-D3(BJ) saddle search and vibrations, in the DFT code (31 atoms): 168 s on 16 vCPUs (AMD EPYC)."]}